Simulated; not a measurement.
{"formula": "CuAlTe2", "space_group": "Pm", "property": "Raman spectrum", "method": {"name": "harmonic modes at Γ, from force constants by displacements in r²SCAN+rVV10, and Born charges and Raman tensors by perturbation theory in r²SCAN, with Placzek's formula for a powder's areas at 532 nm and 300 K, off resonance", "program": "The DFT code, with our own scripts for the modes, their symmetries and their areas", "known_error": "In our tests on 40 insulators, half of 110 measured Raman lines were met within 1.4%, and nine in ten within 7%; the line of largest area was the one that is measured strongest in 8 of 10 crystals (whose spectra we took from memory), and no efficiency was set against a measured one."}, "notes": ["Strongest means of largest area. Widths aren't calculated, and a narrow line may stand taller.", "Only a few kinds of bond are examined in naming a mode's motion, so it may also stretch others.", "Copper's filled 3d levels lie too high in r²SCAN, which often makes the gap far too narrow, so the electrons' response may be several times too large.", "Stability away from Γ wasn't calculated.", "The values leave out spin–orbit coupling.", "The remaining notes are on the crystal's structure and ground state.", "r²SCAN+rVV10 puts Cu's and Ag's filled d levels too high, so such a compound's gap is typically 0.6 to 1.1 eV too narrow, and can close.", "With spin–orbit coupling a gap in r²SCAN+rVV10 is usually too narrow, so it needn't be nearer the real one than the gap without."], "caution": "Some of these results are doubtful; see the notes after them.", "structure": {"cell": {"a": 4.091, "b": 4.085, "c": 6.309, "beta": 90.81}, "sites": [["Cu", "1a", 0, 0, 0], ["Al", "1b", 0.4561, 0.5, 0.9987], ["Te", "1a", 0.4845, 0, 0.7301], ["Te", "1b", 0.9565, 0.5, 0.2677]], "relaxed_in": "r²SCAN+rVV10", "starting_structure": "a calculated one from the Alexandria database"}, "values": {"lines_allowed_by_symmetry": 9, "strongest_line_cm-1": 153, "strongest_line_percent_of_area": 89, "strongest_line_efficiency_1e-9_per_cm_per_sr": 7500, "total_efficiency_1e-9_per_cm_per_sr": 8400, "lines": [{"frequency_cm-1": 21, "symmetry": "A″", "area_percent_of_strongest": null, "kinetic_energy_and_motion": "Te 68%, Cu 26%"}, {"frequency_cm-1": 36, "symmetry": "A′", "area_percent_of_strongest": null, "kinetic_energy_and_motion": "Te 69%, Cu 24%"}, {"frequency_cm-1": 119, "symmetry": "A′", "area_percent_of_strongest": 4, "kinetic_energy_and_motion": "Cu 60%, Te 37%; stretches Cu–Te"}, {"frequency_cm-1": 125, "symmetry": "A″", "area_percent_of_strongest": 4, "kinetic_energy_and_motion": "Cu 55%, Te 44%; stretches Cu–Te"}, {"frequency_cm-1": 145, "symmetry": "A′", "area_percent_of_strongest": 3, "kinetic_energy_and_motion": "Cu 74%, Te 21%; stretches Cu–Te"}, {"frequency_cm-1": 153, "symmetry": "A′", "area_percent_of_strongest": 100, "kinetic_energy_and_motion": "Te 98%"}, {"frequency_cm-1": 258, "symmetry": "A″", "area_percent_of_strongest": "<1", "kinetic_energy_and_motion": "Al 85%; stretches Al–Te"}, {"frequency_cm-1": 258, "symmetry": "A′", "area_percent_of_strongest": "<1", "kinetic_energy_and_motion": "Al 85%; stretches Al–Te"}, {"frequency_cm-1": 351, "symmetry": "A′", "area_percent_of_strongest": "<1", "kinetic_energy_and_motion": "Al 86%; stretches Al–Te"}], "optical_modes_by_where_symmetry_allows_them": {"Raman and infrared": "6A′ + 3A″"}, "mean_electronic_permittivity": 7.66}, "ground_state": {"method": "r²SCAN+rVV10", "program": "dft", "energy_above_hull_meV_per_atom": 55, "magnetic_order": "none"}, "notes_on_the_results": {"notes": ["Its lines under 50 cm⁻¹ aren't counted among the strongest, in the shares or in the efficiencies. They lie close to the laser's own line, and their areas go nearly as the inverse square of an unsure frequency. As calculated, and in percent of the strongest line above 50 cm⁻¹, those areas are 223 at 21 and 85 at 36 cm⁻¹.", "In the vibration at 153 cm⁻¹, with the largest move of an atom taken as 0.1 Å, the first-order changes of length include +0.04 to +0.11 Å for Cu–Te (2.63 to 2.69 Å long, and changing most at 2.63) and +0.05 to +0.07 Å for Al–Te (2.64 to 2.67 Å long, and changing most at 2.67).", "For the three strongest lines above 50 cm⁻¹, the sites with at least 15% of the kinetic energy are: Te1 (54%) and Te2 (44%) in the A′ line at 153 cm⁻¹; Cu (55%) and Te2 (43%) in the A″ line at 125 cm⁻¹; Cu (60%) and Te1 (36%) in the A′ line at 119 cm⁻¹. An element's sites are numbered in the structure's order.", "With a least direct gap of only 1.11 eV in r²SCAN+rVV10, the Raman strengths are rough, and in our test a gap of 1.2 eV gave ZnO the wrong strongest line. They grow fast as a gap narrows, so any error in the gap shows in them, and a laser of 2.33 eV that is near the real gap, or above it, gives other strengths, by resonance.", "Polar modes are given at their transverse frequencies, with only the Raman area that is scattered within about 15 cm⁻¹ of those. Their longitudinal and oblique waves scatter at other frequencies, up to 356 cm⁻¹, and are left out of the lines, the total and the shares.", "The remaining notes are on the crystal's structure and ground state.", "The crystal lies 55 meV per atom above another structure of this formula, a measured one (COD 1542203) in space group I-42d."]}, "run_times": {"this_property": ["r²SCAN+rVV10 finite-difference Γ-point phonons with their ground state (4 atoms, 216 k-points): 34 s on 16 vCPUs (AMD EPYC).", "r²SCAN DFPT permittivity and Born charges with their ground state (4 atoms, 216 k-points, 1,000-point k-mesh for the density and further k-points of its own for the field's response): 34 s on 16 vCPUs (AMD EPYC).", "r²SCAN DFPT Raman tensors and χ⁽²⁾ with their ground state (4 atoms, 144 k-points, 1,521-point k-mesh for the density and further k-points of its own for the field's response): 7.1 min on 16 vCPUs (AMD EPYC).", "Together these used 2.2 vCPU-hours."]}}